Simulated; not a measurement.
{"formula": "SrLa5Al3", "space_group": "P6_3/mcm", "property": "relaxed structure and formation energy", "method": {"name": "r²SCAN", "program": "dft", "known_error": "On alloys and other crystals with few anions or none in our tests, it missed measured formation enthalpies by 0.05 eV per atom and volumes by 1.5% on average. Its competing phases and elements may have used any of our builds. Put on one zero, their energies agreed within 0.13 meV per atom in nine of ten, but about one magnetic run in fifty ended in another state."}, "notes": ["A learned potential took the relaxation's first steps, and DFT finished it. No distortion of lower symmetry was looked for, except any that an order of spins or orbitals brings, so the crystal may be unstable against one.", "The hull is built from a list of measured and predicted phases of these elements, in the same method. Most of those were relaxed by a learned potential and then loosely by DFT, which in a few left the potential's cell as it was.", "The states at the Fermi level are averaged over about 0.1 eV.", "A label such as La1 counts that element's sites, in the structure's order.", "The formation energy is relative to fcc Sr (ferromagnetic in r²SCAN, unlike the real metal; the moments lower that metal by about 8 meV per Sr atom), double hcp La and fcc Al.", "Our list of phases has no other structure of this formula, so none was compared."], "structure": {"cell": {"a": 9.549, "c": 7.121}, "sites": [["Sr", "2b", 0, 0, 0], ["La", "4d", "1/3", "2/3", 0], ["La", "6g", 0.3387, 0, 0.25], ["Al", "6g", 0.669, 0, 0.25]], "relaxed_in": "r²SCAN", "before_relaxation": {"source": "a guess, made by putting other elements into a known structure and scaling its cell", "space_group": "P6_3/mcm", "cell": {"a": 9.563, "c": 7.032}, "sites": [["Sr", "2b", 0, 0, 0], ["La", "4d", "1/3", "2/3", 0], ["La", "6g", 0.3359, 0, 0.25], ["Al", "6g", 0.6711, 0, 0.25]]}}, "values": {"formation_energy_eV_per_atom": -0.264, "energy_above_hull_meV_per_atom": 58, "cohesive_energy_eV_per_atom": 3.84, "band_gap_eV": 0.0, "states_at_fermi_level_per_eV_per_atom": 0.95, "unenhanced_sommerfeld_coefficient_mJ_per_K2_per_mol_of_atoms": 2.24, "density_g_per_cm3": 5.1, "volume_Å3_per_atom": 31.24, "magnetic_order": "none", "dimensions_of_bonding": 3, "is_polar": false, "nearest_neighbours_Å": {"La–Al": 3.15, "La–La": 3.56, "Sr–Sr": 3.56}, "neighbours": {"Sr": "2 Sr at 3.56 Å, 6 Al at 3.63 Å and 6 La at 3.69 Å", "La1": "8 La (2 at 3.56 and 6 at 3.63 Å) and 6 Al at 3.66 Å", "La2": "5 Al (1 at 3.15, 2 at 3.20 and 2 at 3.56 Å), 4 La at 3.63 Å and 2 Sr at 3.69 Å", "Al": "9 La at 3.15 to 3.66 Å and 2 Sr at 3.63 Å"}, "lowest_mixture_of_other_formulas": [{"formula": "La3Al", "space_group": "P6_3/mmc", "share_of_atoms": 0.444, "formation_energy_eV_per_atom": -0.259, "structure_is_from": "the Materials Project"}, {"formula": "LaAl", "space_group": "Cmcm", "share_of_atoms": 0.444, "formation_energy_eV_per_atom": -0.466, "structure_is_from": "the Materials Project"}, {"formula": "Sr", "share_of_atoms": 0.111}], "energy_above_that_mixture_meV_per_atom": 58}, "notes_on_the_results": {"notes": ["No lower state came from starting with parallel or opposed spins. The first, coarse run had moments, which died in the relaxation."]}, "run_times": {"relaxation_and_ground_state": ["The learned potential PET-MAD, first guess at the structure, which DFT may not use (18 atoms): 11 s on 4 vCPUs (AMD EPYC).", "r²SCAN single point, 3 runs (18 atoms): from 12 s (80 k-points, light settings) to 44 s (36 k-points, spin-polarised) on 4 vCPUs (AMD EPYC), summing to 72 s.", "r²SCAN single point, 15 runs: from 11 s (18 atoms, 189 k-points) to 35 s (18 atoms, 80 k-points, spin-polarised, light settings) on 16 vCPUs (AMD EPYC), summing to 5.2 min.", "r²SCAN relaxation, 2 runs (18 atoms, 96 k-points, spin-polarised, 5 steps): 36 to 41 s each on 16 vCPUs (AMD EPYC).", "r²SCAN single point with band energies (18 atoms, 96 k-points, bands at 64 k-points): 23 s on 16 vCPUs (AMD EPYC).", "Together these used 1.9 vCPU-hours."]}}